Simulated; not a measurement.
{"formula": "Ca2Pd4Zn3", "space_group": "Cmce", "property": "relaxed structure and formation energy", "method": {"name": "r²SCAN", "program": "dft", "known_error": "On alloys and other crystals with few anions or none in our tests, it missed measured formation enthalpies by 0.05 eV per atom and volumes by 1.5% on average. Its competing phases and elements may have used any of our builds. Put on one zero, their energies agreed within 0.13 meV per atom in nine of ten, but about one magnetic run in fifty ended in another state."}, "notes": ["A learned potential took the relaxation's first steps, and DFT finished it. No distortion of lower symmetry was looked for, except any that an order of spins or orbitals brings, so the crystal may be unstable against one.", "The hull is built from a list of measured and predicted phases of these elements, in the same method. Most of those were relaxed by a learned potential and then loosely by DFT, which in a few left the potential's cell as it was.", "In our tests the cohesive energies of 22 transition metals missed by 0.4 eV per atom on average, and a compound carries its elements' errors in proportion.", "The states at the Fermi level are averaged over about 0.1 eV.", "A label such as Pd1 counts that element's sites, in the structure's order.", "The formation energy is relative to fcc Ca, fcc Pd (ferromagnetic in r²SCAN, unlike the real metal; the moments lower that metal by about 10 meV per Pd atom) and hcp Zn.", "Our list of phases has no other structure of this formula, so none was compared."], "structure": {"cell": {"a": 5.62, "b": 15.168, "c": 7.463}, "sites": [["Ca", "8f", 0, 0.1075, 0.4131], ["Pd", "8e", 0.25, 0.4367, 0.25], ["Pd", "8f", 0, 0.1766, 0.0189], ["Zn", "4a", 0, 0, 0], ["Zn", "8e", 0.25, 0.2693, 0.25]], "relaxed_in": "r²SCAN", "before_relaxation": {"source": "a calculated one from the Open Quantum Materials Database", "space_group": "Cmce", "cell": {"a": 5.684, "b": 15.324, "c": 7.541}, "sites": [["Ca", "8f", 0, 0.1076, 0.413], ["Pd", "8e", 0.25, 0.4369, 0.25], ["Pd", "8f", 0, 0.1761, 0.0194], ["Zn", "4a", 0, 0, 0], ["Zn", "8e", 0.25, 0.269, 0.25]]}}, "values": {"formation_energy_eV_per_atom": -0.66, "energy_above_hull_meV_per_atom": 5, "cohesive_energy_eV_per_atom": 3.44, "band_gap_eV": 0.0, "states_at_fermi_level_per_eV_per_atom": 0.31, "unenhanced_sommerfeld_coefficient_mJ_per_K2_per_mol_of_atoms": 0.73, "density_g_per_cm3": 7.33, "volume_Å3_per_atom": 17.67, "magnetic_order": "none", "dimensions_of_bonding": 3, "is_polar": false, "nearest_neighbours_Å": {"Pd–Zn": 2.53, "Ca–Pd": 2.96}, "neighbours": {"Ca": "8 Pd at 2.96 to 3.37 Å, 7 Zn at 3.08 to 3.49 Å and 3 Ca (1 at 3.51 and 2 at 3.72 Å)", "Pd1": "3 Zn (2 at 2.53 and 1 at 2.54 Å), 4 Pd (2 at 2.81 and 2 at 2.99 Å) and 4 Ca (2 at 2.96 and 2 at 3.19 Å)", "Pd2": "5 Zn (2 at 2.58, 2 at 2.63 and 1 at 2.68 Å), 2 Pd at 2.99 Å and 4 Ca (2 at 3.04, 1 at 3.12 and 1 at 3.37 Å)", "Zn1": "6 Pd (4 at 2.53 and 2 at 2.68 Å) and 6 Ca (4 at 3.31 and 2 at 3.49 Å) [icosahedron]", "Zn2": "5 Pd (1 at 2.54, 2 at 2.58 and 2 at 2.63 Å), 2 Zn at 2.81 Å and 4 Ca (2 at 3.08 and 2 at 3.43 Å)"}, "lowest_mixture_of_other_formulas": [{"formula": "Ca2Pd3Zn", "space_group": "R-3m", "share_of_atoms": 0.5, "formation_energy_eV_per_atom": -0.733, "structure_is_from": "Alexandria"}, {"formula": "CaPd2Zn3", "space_group": "P6/mmm", "share_of_atoms": 0.333, "formation_energy_eV_per_atom": -0.596, "structure_is_by_analogy": true}, {"formula": "PdZn", "space_group": "P4/mmm", "share_of_atoms": 0.167, "formation_energy_eV_per_atom": -0.596, "structure_is_from": "the Materials Project"}], "energy_above_that_mixture_meV_per_atom": 5}, "notes_on_the_results": {"notes": ["The relaxed crystal is itself among the listed phases, one from OQMD.", "No lower state came from starting with parallel spins."]}, "run_times": {"relaxation_and_ground_state": ["The learned potential PET-MAD, first guess at the structure, which DFT may not use (18 atoms): 12 s on 4 vCPUs (Intel Xeon).", "r²SCAN single point, 5 runs (18 atoms): from 18 s (120 k-points, light settings) to 69 s (320 k-points) on 4 vCPUs (Intel Xeon), summing to 3.7 min.", "r²SCAN relaxation (18 atoms, 120 k-points, 5 steps): 45 s on 4 vCPUs (AMD EPYC).", "r²SCAN single point with band energies (18 atoms, 160 k-points, bands at 152 k-points): 85 s on 4 vCPUs (Intel Xeon 6975P-C).", "Together these used 24 vCPU-minutes."]}}